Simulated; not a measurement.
{"formula": "Fr2SeBr6", "space_group": "Fm-3m", "property": "spin–orbit splittings at the band edges", "method": {"name": "r²SCAN with spin–orbit coupling", "program": "dft", "known_error": "In our tests on 11 semiconductors with no atom heavier than tellurium, r²SCAN's split-off energies were typically 5% under the measured ones (in Carrier and Wei, arXiv:cond-mat/0403409), while its gaps are usually too narrow, and its spin splittings have had only one test against measurement (Sakano et al., arXiv:1205.3005)."}, "notes": ["The bands, and so the gap, were made self-consistent with spin–orbit coupling, with no atom moved.", "The crystal has an inversion, which with time reversal keeps every level twofold, so no band's spins are split.", "The remaining notes are on the crystal's structure and ground state.", "Nearly all the compounds of Fr from which the hull is built are copies of like elements' compounds, so a missing competing phase is likelier than usual.", "The gap of a halide in r²SCAN+rVV10 is typically 25 to 35% too narrow, by our tests.", "With spin–orbit coupling a gap in r²SCAN+rVV10 is usually too narrow, so it needn't be nearer the real one than the gap without."], "values": {"r²SCAN_gap_without_the_coupling_eV": 2.06, "r²SCAN_gap_with_the_coupling_eV": 1.96, "valence_top_at": "Γ", "conduction_bottom_at": "L", "valence_split_off_energy_eV": 0.25, "valence_spin_splitting_meV": 0, "valence_spin_splitting_coefficient_α_eV_Å": 0, "conduction_spin_splitting_meV": 0, "conduction_spin_splitting_coefficient_α_eV_Å": 0}, "structure": {"cell": {"a": 10.807}, "sites": [["Fr", "8c", 0.25, 0.25, 0.25], ["Se", "4a", 0, 0, 0], ["Br", "24e", 0.2401, 0, 0]], "relaxed_in": "r²SCAN+rVV10", "starting_structure": "a guess, made by putting other elements into another crystal's structure, with its cell estimated from like compounds, by learned potentials and a fit to DFT's volumes"}, "ground_state": {"method": "r²SCAN+rVV10", "program": "dft", "energy_above_hull_meV_per_atom": 0, "magnetic_order": "none"}, "notes_on_the_results": {"notes": ["Without the coupling, the valence edge at Γ is a threefold level. With it, the edge there is fourfold, counting spins, and a twofold level lies 250 meV lower, which is the split-off energy.", "Without the coupling, the conduction edge isn't a threefold level that lies clear of the other bands, so it gets no split-off energy."]}, "run_times": {"this_property": ["r²SCAN single point, 2 runs (9 atoms): 6 s (3×3×3 k-mesh) and 15 s (5×5×5 k-mesh) on 4 vCPUs (Intel Xeon).", "r²SCAN single point with band energies, 2 runs (9 atoms, 3×3×3 k-mesh): 7 s (bands at 5 k-points) and 17 s (bands at 21 k-points) on 4 vCPUs (Intel Xeon).", "r²SCAN+SOC single point with band energies (9 atoms, 3×3×3 k-mesh, with a search for the band edges over many further k-points): 66 s on 16 vCPUs (Intel Xeon).", "Together these used 21 vCPU-minutes."]}}